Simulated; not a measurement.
{"formula": "CaSb10O10S6", "space_group": "C2/c", "property": "point defect", "of": {"defect": "F on O's site", "site": ["O", "8f", 0.0438, 0.1439, 0.6637]}, "method": {"name": "r²SCAN supercell at one k-point, searched from several starting structures in PBEsol, corrected for its size, and set against HSE06's band edges", "program": "VASP 6.6.1, with our DFT code for the band edges and the permittivity, and pydefect 0.10.1 for the correction"}, "notes": ["The band edges are HSE06's, by our DFT code, 2.5 eV apart. Aligned by the mean electrostatic potential, HSE06's valence-band top lies 0.31 eV below r²SCAN's, and its conduction-band bottom 0.18 eV above r²SCAN's, whose gap is 2.02 eV with the supercell's settings. These values leave out spin–orbit coupling, which narrows the ground state's gap by 0.04 eV. Unless it is said below, a deep level stays put while those edges move, so its depth changes by that edge's shift.", "Only the nearest neighbours are listed, so longer bonds may be left out.", "The remaining notes are on the crystal's structure and ground state.", "The gap in r²SCAN is typically 20 to 30% too narrow, by our tests."], "caution": "Some of these results are doubtful; see the notes after them.", "values": {"stable_charges": null, "transition_levels": null, "formation_energy_with_fermi_level_at_valence_band_top_eV": null, "formation_energy_with_fermi_level_in_mid_gap_eV": null}, "structure": {"cell": {"a": 25.599, "b": 5.721, "c": 17.142, "beta": 117.58}, "sites": [["Ca", "4e", 0, 0.0513, 0.25], ["Sb", "8f", 0.0484, 0.4932, 0.9096], ["Sb", "8f", 0.0601, 0.056, 0.0836], ["Sb", "8f", 0.097, 0.3885, 0.7501], ["Sb", "8f", 0.1638, 0.1131, 0.4503], ["Sb", "8f", 0.2261, 0.4095, 0.1324], ["O", "8f", 0.0242, 0.1698, 0.4815], ["O", "8f", 0.0298, 0.3844, 0.1796], ["O", "8f", 0.0438, 0.1439, 0.6637], ["O", "8f", 0.0615, 0.2808, 0.8251], ["O", "8f", 0.0824, 0.2451, 0.3717], ["S", "8f", 0.1723, 0.0722, 0.3119], ["S", "8f", 0.1751, 0.2533, 0.6417], ["S", "8f", 0.2043, 0.4836, 0.9742]], "relaxed_in": "r²SCAN", "starting_structure": "a measured one from the Crystallography Open Database"}, "ground_state": {"method": "r²SCAN", "program": "our DFT code", "energy_above_hull_meV_per_atom": 0, "magnetic_order": "none"}, "notes_on_the_results": {"notes": ["Charges from +1 to −1 were calculated, in a supercell of 108 atoms whose images lie 11.4 Å apart. There, at one mean-value k-point, away from Γ, VASP relaxed 13 defect structures with PBEsol, and then, with r²SCAN, the best at each charge that the defect held. A relaxation stops, often at its first step in the second functional, once it is predicted to gain under 4 meV more in the first or 8 meV in the second, and that gain is counted. One that runs out of steps may have up to 50 meV left. The size correction (after Kumagai and Oba) uses a static permittivity taken as 15 to 26 by axis. In our DFT code's perturbation theory with r²SCAN a polar vibration is too near zero in frequency to fix the permittivity, and that vibration is taken as real and very soft. Of three sites it is on the one that is lowest at a charge of +1, by 0.15 and 0.23 eV in PBEsol. Its other charges were started only there, and on another site its levels may differ. Of the five sites that O has, only three were calculated.", "The defect's levels aren't settled, since at a charge of +1, 0 and −1 the whole cell rearranged. Started from the same rearrangement, the perfect supercell gains nothing that matters in PBEsol, so the rearrangement is the defect's own, and reaches too far for this cell.", "The study goes on without counting those runs of the defect, so none of the numbers below is settled. That leaves no calculated state at a charge of +1, though one there may be stable. It may lie far lower, so any formation energy below may be far too high, and any charge beyond those that were calculated is a guess. Started from the distortion around one of the defect's states, the perfect supercell falls by 0.12 eV in PBEsol, and each state's energy may hold a gain of that kind. As the Fermi level rises through the gap, the defect's charge goes from 0 to −1. (0/−1) lies 1.50 eV above the valence-band top and 1.00 eV below the conduction-band bottom: its hole traps itself on a single Sb (one with 2 S neighbours). That comes from the closed shell's own orbital, counted from the band edge, which avoids the self-interaction that spreads such a carrier. This level moves with that edge, so HSE06's shift is no part of its depth. In our tests a carrier that spreads this far over its neighbours came out 0.2 to 0.3 eV too deep in a cell of the usual size.", "At a charge of −1, it has 1 Sb at 2.15 Å, 1 Ca at 2.40 Å and 2 O at 2.57 to 2.61 Å, where O had 2 Sb at 1.97 to 2.03 Å, 1 Ca at 2.50 Å and 2 O at 2.70 to 2.75 Å (of which 1 Sb is now 2.65 Å away), and lies 0.4 Å off the site, and one Sb atom has moved 0.9 Å towards the defect's site. At a charge of 0 the defect has the trapped hole. 39% of its orbital is on one Sb. The Sb's 2 bonds to S, of 2.42 to 2.52 Å, shorten by 0.01 Å. A bond breaks between one F and one Sb, which part from 2.15 to 2.84 Å.", "Formation energy, not settled: 2.20 eV with the Fermi level in mid-gap (2.20 eV at the valence-band top and 1.19 eV at the conduction-band bottom), under the conditions of growth that favour the defect most, with chemical potentials, counted from the elements at 0 K, of −3.82 eV for F and −2.34 eV for O, in equilibrium with elemental Sb, solid Sb₂O₃ from the Materials Project, solid Sb₂OS₂ from the Materials Project and solid CaF₂ from the Materials Project.", "At a charge of 0 the defect can capture an electron from the conduction-band bottom, which frees 1.00 eV. Its luminescence isn't settled, since its levels aren't, so these numbers are only for information. The atoms then move, by 12.3 amu^½ Å in mass-weighted distance, and give 0.56 eV to phonons, so the emission peaks at 0.44 eV. Of that relaxation, 0.15 eV is the correction for the cell's size, mostly for the ions' polarisation beyond it. The motion and its forces are only those within the cell. By the forces that set off that motion, the phonons' mean energy is 23 meV, and so the Huang–Rhys factor is 25. That makes the band 0.27 eV wide at half its height in the cold, and 0.41 eV at 300 K. The two states' parabolas cross 0.09 eV up, which is the classical barrier to capture without light. Any error in HSE06's gap passes into these energies.", "At a charge of 0 and −1 at least one starting structure didn't settle, or rearranged the whole cell, and is left out.", "These further numbers aren't settled. States at a charge of +1 and −1 aren't counted, since the whole cell rearranged. If they are counted, then by r²SCAN's own states, at +1 and −1, without the trapped one, (+1/−1) lies 0.56 eV below the conduction-band bottom. The formation energy in mid-gap is then 0.91 eV, under the conditions of growth that favour the defect most."], "on_the_method": {"known_error": "Twenty donors' levels were 0.15 eV from measured ones on average, but the seven deeper than 0.1 eV were 0.4 off and the worst 1.4; formation energies were 0.5 eV off for Schottky and Frenkel pairs, nearly all in halides, and a like calculation of neutral oxygen vacancies was 0.8 eV off."}}, "run_times": {"this_property": ["Our DFT code, HSE06 single point with band energies (54 atoms, 5 k-points, bands at 4 k-points): 12 min on 32 vCPUs (AMD EPYC).", "Our DFT code, r²SCAN single point with band energies (54 atoms, 24 k-points, bands at 4 k-points): 27 s on 16 vCPUs (AMD EPYC).", "Our DFT code, r²SCAN DFPT Γ-point phonons, permittivity and Born charges with their ground state (54 atoms, 24 k-points, further k-points of its own for the field's response): 15 min on 16 vCPUs (AMD EPYC).", "Our DFT code, r²SCAN DFPT Γ-point phonons with their ground state (54 atoms, 60 k-points): 40 min on 16 vCPUs (AMD EPYC).", "pydefect, finite-size charge corrections, 21 runs: 2 to 10 s each on 4 vCPUs, summing to 78 s.", "Its runs, timed or not, include those on the perfect crystal, and any on an element, but not those behind its hull of competing phases."]}}